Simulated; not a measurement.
{"formula": "K2NaGaP2", "space_group": "Ibam", "property": "infrared spectrum", "method": {"name": "r²SCAN+rVV10, from the harmonic vibrations at Γ and the Born charges, with the response to a field in r²SCAN", "program": "dft", "known_error": "In our tests of r²SCAN on 200 measured infrared and Raman lines of 41 crystals, half of the frequencies were within 1.6% and nine in ten within 7%, soft ones worst, but no intensity was compared with a measurement."}, "notes": ["By symmetry, the optical modes are 4Ag + 6B1g + 4B2g + 4B3g, seen in Raman spectra alone; 3B1u + 5B2u + 5B3u, seen in infrared spectra alone; and 2Au, seen in neither.", "Only a few kinds of bond are examined in naming a mode's motion, so it may also stretch others.", "The lines are at their harmonic, transverse frequencies. Stability away from Γ wasn't calculated. Intensities are areas, averaged over directions and for a mole of the formula as it's written. A relative one has the largest as 100, and is null where symmetry forbids the line. Brackets give the direction of the field that is absorbed. Only the main shares of the kinetic energy are given.", "The remaining notes are on the crystal's structure and ground state.", "The gap in r²SCAN+rVV10 is typically 20 to 30% too narrow, by our tests."], "values": {"infrared_active_lines": 13, "strongest_line_cm-1": 240, "its_intensity_km_per_mol": 888, "total_intensity_km_per_mol": 1850, "highest_polar_longitudinal_frequency_cm-1": 322, "lines": [{"frequency_cm-1": 87, "symmetry": "Au", "relative_intensity": null, "raman_active": false, "kinetic_energy": "K 100%"}, {"frequency_cm-1": 89, "symmetry": "B3u (∥ a)", "relative_intensity": 2, "raman_active": false, "kinetic_energy": "K 76%"}, {"frequency_cm-1": 97, "symmetry": "Ag", "relative_intensity": null, "raman_active": true, "kinetic_energy": "K 98%"}, {"frequency_cm-1": 98, "symmetry": "B1u (∥ c)", "relative_intensity": 5, "raman_active": false, "kinetic_energy": "K 66%, Ga 22%"}, {"frequency_cm-1": 98, "symmetry": "B1g", "relative_intensity": null, "raman_active": true, "kinetic_energy": "K 83%"}, {"frequency_cm-1": 100, "symmetry": "B3g", "relative_intensity": null, "raman_active": true, "kinetic_energy": "K 97%"}, {"frequency_cm-1": 101, "symmetry": "B2g", "relative_intensity": null, "raman_active": true, "kinetic_energy": "K 60%, Ga 22%"}, {"frequency_cm-1": 107, "symmetry": "B1g", "relative_intensity": null, "raman_active": true, "kinetic_energy": "K 90%"}, {"frequency_cm-1": 107, "symmetry": "B2u (∥ b)", "relative_intensity": 4, "raman_active": false, "kinetic_energy": "K 60%, Ga 19%"}, {"frequency_cm-1": 130, "symmetry": "B3u (∥ a)", "relative_intensity": 3, "raman_active": false, "kinetic_energy": "K 75%"}, {"frequency_cm-1": 133, "symmetry": "B3g", "relative_intensity": null, "raman_active": true, "kinetic_energy": "Ga 87%"}, {"frequency_cm-1": 136, "symmetry": "Ag", "relative_intensity": null, "raman_active": true, "kinetic_energy": "K 98%"}, {"frequency_cm-1": 139, "symmetry": "B2g", "relative_intensity": null, "raman_active": true, "kinetic_energy": "Ga 64%, K 27%"}, {"frequency_cm-1": 148, "symmetry": "B2u (∥ b)", "relative_intensity": 9, "raman_active": false, "kinetic_energy": "K 76%"}, {"frequency_cm-1": 152, "symmetry": "B1u (∥ c)", "relative_intensity": 1, "raman_active": false, "kinetic_energy": "Na 76%, Ga 23%"}, {"frequency_cm-1": 155, "symmetry": "B2u (∥ b)", "relative_intensity": 5, "raman_active": false, "kinetic_energy": "Na 43%, P 28%, K 26%"}, {"frequency_cm-1": 166, "symmetry": "B2g", "relative_intensity": null, "raman_active": true, "kinetic_energy": "Na 81%"}, {"frequency_cm-1": 169, "symmetry": "B1g", "relative_intensity": null, "raman_active": true, "kinetic_energy": "P 40%, Ga 38%, Na 17%"}, {"frequency_cm-1": 179, "symmetry": "B3g", "relative_intensity": null, "raman_active": true, "kinetic_energy": "Na 76%, P 23%"}, {"frequency_cm-1": 183, "symmetry": "B3u (∥ a)", "relative_intensity": 2, "raman_active": false, "kinetic_energy": "P 61%, Na 18%"}, {"frequency_cm-1": 191, "symmetry": "B1g", "relative_intensity": null, "raman_active": true, "kinetic_energy": "P 47%, Ga 31%, K 21%"}, {"frequency_cm-1": 216, "symmetry": "Ag", "relative_intensity": null, "raman_active": true, "kinetic_energy": "P 97%"}, {"frequency_cm-1": 239, "symmetry": "B2u (∥ b)", "relative_intensity": 0, "raman_active": false, "kinetic_energy": "P 68%, Na 27%"}, {"frequency_cm-1": 240, "symmetry": "B1u (∥ c)", "relative_intensity": 100, "raman_active": false, "kinetic_energy": "P 64%, Ga 25%", "motion": "stretches Ga–P"}, {"frequency_cm-1": 247, "symmetry": "B3u (∥ a)", "relative_intensity": 22, "raman_active": false, "kinetic_energy": "Na 59%, P 40%"}, {"frequency_cm-1": 252, "symmetry": "B1g", "relative_intensity": null, "raman_active": true, "kinetic_energy": "Na 77%, P 16%"}, {"frequency_cm-1": 259, "symmetry": "B2g", "relative_intensity": null, "raman_active": true, "kinetic_energy": "P 86%", "motion": "stretches Ga–P"}, {"frequency_cm-1": 263, "symmetry": "B3g", "relative_intensity": null, "raman_active": true, "kinetic_energy": "P 66%, Na 23%", "motion": "stretches Ga–P"}, {"frequency_cm-1": 266, "symmetry": "B3u (∥ a)", "relative_intensity": 31, "raman_active": false, "kinetic_energy": "P 57%, Ga 41%", "motion": "stretches Ga–P"}, {"frequency_cm-1": 273, "symmetry": "Au", "relative_intensity": null, "raman_active": false, "kinetic_energy": "P 100%", "motion": "stretches Ga–P"}, {"frequency_cm-1": 282, "symmetry": "B2u (∥ b)", "relative_intensity": 22, "raman_active": false, "kinetic_energy": "P 58%, Ga 36%", "motion": "stretches Ga–P"}, {"frequency_cm-1": 284, "symmetry": "Ag", "relative_intensity": null, "raman_active": true, "kinetic_energy": "P 100%", "motion": "stretches Ga–P"}, {"frequency_cm-1": 292, "symmetry": "B1g", "relative_intensity": null, "raman_active": true, "kinetic_energy": "P 76%, Ga 23%", "motion": "stretches Ga–P"}]}, "structure": {"cell": {"a": 6.54, "b": 14.387, "c": 6.35}, "sites": [["K", "8j", 0.2407, 0.1741, 0], ["Na", "4a", 0, 0, 0.25], ["Ga", "4b", 0.5, 0, 0.25], ["P", "8j", 0.2, 0.4075, 0]], "relaxed_in": "r²SCAN+rVV10", "starting_structure": "a measured one from the Crystallography Open Database"}, "ground_state": {"method": "r²SCAN+rVV10", "program": "dft", "energy_above_hull_meV_per_atom": 0, "magnetic_order": "none"}, "notes_on_the_results": {"notes": ["The Born charges, as means over directions and each element's atoms, are 1.12 for K, 0.82 for Na, 2.03 for Ga and −2.54 for P. A line's dipole needn't follow from the mean Born charges, since their principal values run from 0.30 to 1.33 for Na, from 1.01 to 3.61 for Ga and from −3.29 to −1.57 for P."]}, "run_times": {"this_property": ["r²SCAN+rVV10 finite-difference Γ-point phonons with their ground state (12 atoms, 48 k-points): 52 s on 16 vCPUs (AMD EPYC).", "r²SCAN DFPT permittivity and Born charges with their ground state (12 atoms, 48 k-points, further k-points of its own for the field's response): 33 s on 16 vCPUs (AMD EPYC).", "Together these used 23 vCPU-minutes."]}}